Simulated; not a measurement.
{"formula": "NiTi3S6", "space_group": "R-3", "property": "optical response and colour of a metal", "method": {"name": "r²SCAN", "program": "dft", "known_error": "In our tests on 21 metals, its reflectance near 633 nm missed the measured one by 4 percentage points in the median, but by 19 to 28 in copper, TiN and AuAl₂, and in an earlier test by 38 in VN."}, "notes": ["The spectrum is that of independent particles, without local fields or spin–orbit coupling. The free electrons' damping isn't calculated, but taken as 0.1 eV. The transitions between bands are smeared by 0.1 eV, and their lifetimes, which would smooth peaks and dips, are left out.", "A reflectance is a flat surface's at normal incidence, and the colour is that of its mirror reflection in daylight. They and ε are means over polarisations. The film is free-standing and has that mean ε, and the sunlight is AM1.5G. The sphere is far smaller than the wavelength, and a value for a range is a mean over photon energy.", "These are the figures of the magnetic order that is given, and can change much with that order. The plasma energy and colour can be far off if the moments are false.", "The lowest plasmon is taken as the first energy at which ε₁ rises through zero with an ε₂ under 2, or under 5 if that zero is sharp. The strongest peak of energy loss can lie far higher. Over 8 eV ε₁ often grazes zero, so the plasmon can be many eV wide, and another zero could have counted. Its energy hasn't been tested against measurement.", "The remaining notes are on the crystal's structure and ground state.", "Without a U, r²SCAN can turn an insulating sulfide or selenide with moments into a metal, as r²SCAN did GaV₄S₈ in our tests, though most such metals had no gap in HSE06 either.", "r²SCAN can give a metal moments that are too large, or that the real one lacks, and can choose the wrong order."], "structure": {"cell": {"a": 5.902, "c": 17.081}, "sites": [["Ni", "3a", 0, 0, 0], ["Ti", "3b", 0, 0, 0.5], ["Ti", "6c", 0, 0, 0.1714], ["S", "18f", 0.003, 0.3295, 0.0826]], "relaxed_in": "r²SCAN", "starting_structure": "a measured one from the Crystallography Open Database"}, "values": {"unscreened_plasma_energy_of_free_electrons_eV": 2.05, "least_unscreened_plasma_energy_over_polarisations_eV": 1.69, "polarisation_of_plasmon_and_onset": "across c", "lowest_plasmon_eV": 21.12, "interband_onset_eV": null, "reflectance_percent": {"450 nm": 32, "550 nm": 35, "633 nm": 36, "650 nm": 37}, "permittivity_at_633_nm": {"ε1": 4.8, "ε2": 9.8}, "interband_ε2": {"0.5 eV": 29, "0.75 eV": 16, "1 eV": 11, "1.25 eV": 12, "1.5 eV": 13, "2 eV": 9.4, "3 eV": 8.2, "5 eV": 8.4}, "colour_CIELAB": {"L*": 66, "a*": 0, "b*": 3, "C*": 3}, "sunlight_absorbed_by_an_opaque_piece_percent": 61, "daylight_through_a_10_nm_film_percent": 42, "width_of_hyperbolic_range_eV": 0.0, "absorption_of_a_small_sphere_in_water_um2_per_um3": {"400 to 700 nm": 15, "700 to 1350 nm": 6.9}, "mean_interband_ε2_from_800_to_2500_nm": 15}, "ground_state": {"method": "r²SCAN", "program": "dft", "energy_above_hull_meV_per_atom": 0, "magnetic_order": "ferrimagnetic"}, "notes_on_the_results": {"notes": ["The free electrons' plasma energy is 2.05 eV (2.2 across c and 1.7 along c). The plasmon is given for light polarised across c, where the crystal conducts best. That polarisation's ε₁ first rises through zero at 0.76 eV, but with an ε₂ of 17 that is too damped to count as a plasmon. The lowest zero that is sharp, or has little loss, is the plasmon at 21.12 eV.", "Up to 8 eV, the mean ε₂ of the transitions between bands has local peaks of 13 at 1.5 eV and 10 at 4.1 eV. For light polarised across c, the ε₂ of the transitions between bands is already over 1 at 0.3 eV, the lowest energy that is looked at, so no onset is given. A clear window, in which it stays under 1 just above the plasmon, is looked for only where the plasmon lies under 5 eV.", "At 633 nm, depending on the polarisation, it reflects 38% across c and 32% along c, a contrast of 6 points.", "The absorption of a small sphere of it in water has no strong, clear peak between 0.5 and 5 eV, but rises to 48 μm² per μm³ by 5 eV. The sphere's plasmon needs ε₁ near −3.5 and a small ε₂.", "From 5.74 eV to 6.36 eV, ε₁ is negative for one polarisation and positive for another, and that is the widest of several such stretches. But to count as hyperbolic it has to be larger in size than ε₂ in both, and no such range is 0.05 eV wide. Within that stretch it comes nearest at 5.96 eV, where ε is −0.53 + 6.2i across c and 0.54 + 6.4i along c."]}, "run_times": {"this_property": ["r²SCAN single point with independent-particle optics (10 atoms, 648 k-points, 72 empty bands, spin-polarised): 15 min on 16 vCPUs (AMD EPYC)."]}}